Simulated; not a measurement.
{"formula": "C20H16N4O16Yb2", "space_group": "P-1", "property": "magnetic ground state among collinear orders", "method": {"name": "r²SCAN+rVV10", "program": "dft", "known_error": "On compounds of Ce, Yb and the actinides in our tests, it told rightly whether a magnet has a net moment or is an antiferromagnet in 29 of 41, and gave moments to 30 of 43 that have no magnetic order. Its competing phases and elements may have used any of our builds. Put on one zero, their energies agreed within 0.13 meV per atom in nine of ten, but about one magnetic run in fifty ended in another state."}, "notes": ["The formula unit of a net moment is YbC₁₀O₈N₂H₈.", "The moments are spins alone, and a site's is that within a sphere whose radius is about 0.4 of its atom's shortest bond.", "The values with spin–orbit coupling rest on a further run, with no atom moved and the spins started along c. All the others leave it out.", "r²SCAN binds trivalent Yb too weakly, by about 0.6 eV for each Yb atom beyond its usual error, and divalent YbCl₂ by 0.4, in our tests against measurement. It also puts Yb's filled 4f levels too high, which narrows the gap of a compound of divalent Yb or closes it.", "Beside the open 4f shell of trivalent Ce, Eu or Yb, the gap in r²SCAN+rVV10 usually opens at the 4f levels, and was 4 to 8 times too narrow in our tests on five oxides."], "caution": "Some of these results are doubtful; see the notes after them.", "values": {"magnetic_order": "antiferromagnetic", "kind_of_order_is_decided_in_this_method": false, "net_moment_μB_per_formula_unit": 0.0, "site_moments_μB": {"Yb": [0.94, -0.94]}, "with_spin_orbit": {"sizes_of_spin_moments_μB": {"Yb": 0.86}}, "without_it_on_the_same_k_points": {"sizes_of_spin_moments_μB": {"Yb": 0.94}}, "list_of_orders": [{"order": "the ground state's order (spins opposed in all of the Yb–Yb pairs at 3.82 Å, all at 5.20 Å, all at 6.07 Å and all at 10.13 Å)", "energy_meV_per_magnetic_atom": -0.5}, {"order": "spins opposed in all of the Yb–Yb pairs at 3.82 Å, all at 5.20 Å, all at 6.07 Å and none at 10.13 Å", "energy_meV_per_magnetic_atom": -0.5}, {"order": "spins opposed in all of the Yb–Yb pairs at 3.82 Å, none at 5.20 Å, all at 6.07 Å and none at 10.13 Å", "energy_meV_per_magnetic_atom": -0.4}, {"order": "spins opposed in all of the Yb–Yb pairs at 3.82 Å, none at 5.20 Å, all at 6.07 Å and all at 10.13 Å", "energy_meV_per_magnetic_atom": -0.4}, {"order": "parallel spins", "energy_meV_per_magnetic_atom": 0}]}, "structure": {"cell": {"a": 6.658, "b": 7.334, "c": 11.896, "alpha": 86.88, "beta": 77.1, "gamma": 81.13}, "sites": [["N", "2i", 0.0932, 0.2856, 0.11], ["N", "2i", 0.2478, 0.6349, 0.8765], ["H", "2i", 0.1059, 0.6008, 0.7368], ["H", "2i", 0.2272, 0.2703, 0.1391], ["H", "2i", 0.2651, 0.8063, 0.533], ["H", "2i", 0.3508, 0.1209, 0.8967], ["H", "2i", 0.3487, 0.4977, 0.2764], ["H", "2i", 0.4167, 0.6854, 0.0693], ["H", "2i", 0.4094, 0.7787, 0.4105], ["H", "2i", 0.4849, 0.649, 0.7923], ["Yb", "2i", 0.3231, 0.1663, 0.4222], ["C", "2i", 0.0572, 0.2403, 0.0062], ["C", "2i", 0.0862, 0.5468, 0.515], ["C", "2i", 0.0908, 0.1377, 0.8161], ["C", "2i", 0.0922, 0.6427, 0.824], ["C", "2i", 0.1257, 0.8084, 0.1745], ["C", "2i", 0.1592, 0.7064, 0.9837], ["C", "2i", 0.1843, 0.1608, 0.9068], ["C", "2i", 0.2302, 0.8483, 0.2673], ["C", "2i", 0.2271, 0.0739, 0.7034], ["C", "2i", 0.2514, 0.7289, 0.0751], ["O", "2i", 0.0286, 0.703, 0.5613], ["O", "2i", 0.1767, 0.1463, 0.6131], ["O", "2i", 0.1882, 0.0088, 0.3073], ["O", "2i", 0.2676, 0.4639, 0.4925], ["O", "2i", 0.3615, 0.7214, 0.2964], ["O", "2i", 0.3736, 0.3636, 0.2613], ["O", "2i", 0.387, 0.9577, 0.7052], ["O", "2i", 0.3943, 0.8445, 0.4859]], "relaxed_in": "r²SCAN+rVV10", "starting_structure": "a measured one from the Crystallography Open Database"}, "ground_state": {"method": "r²SCAN+rVV10", "program": "dft", "energy_above_hull_meV_per_atom": 127}, "notes_on_the_results": {"notes": ["By their coarse meshes of k-points, the list's energies can be several meV off.", "The lowest orders that were compared lie within 1 meV per magnetic atom of each other, so in this method the crystal would order only below about 10 K, if at all, unless other pairs of spins couple more strongly.", "The magnetic order is undecided, since the lowest states are too close to rank with confidence. One of them has a net moment of 1.0 μB per formula unit, and the values are for another. Spins are opposed in all of the Yb–Yb pairs at 3.82 Å and in all at 5.20 Å. The spins form alternating (101) layers, 3.2 Å apart.", "This is the lowest state found from 17 collinear starts. The list's distances and energies, per Yb, are from rougher runs with fewer k-points, on the structure relaxed from parallel spins. With the full k-points, and relaxed only where that promised a gain, this state lies 0.5 meV per Yb below parallel spins. Relaxing this order promised next to no gain, so its structure is the one to which the parallel start relaxed. The gap depends on the order: in r²SCAN+rVV10 and on the same k-points, another state, with a net moment of 1.0 μB per formula unit, has a gap that is 0.06 eV narrower. The list leaves out further states, from −0.3 up."]}}